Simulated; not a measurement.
{"formula": "CaZnNiF6", "space_group": "P4_2nm", "property": "relaxed structure and formation energy", "method": {"name": "r²SCAN+U (U = 2.4 eV on Ni)", "program": "dft", "known_error": "On oxides and halides with a U in our tests, it missed measured formation enthalpies by 0.03 eV per atom and volumes by 1% on average. Its competing phases and elements may have used any of our builds. Put on one zero, their energies agreed within 0.13 meV per atom in nine of ten, but about one magnetic run in fifty ended in another state."}, "notes": ["A learned potential took the relaxation's first steps, and DFT finished it. No distortion of lower symmetry was looked for, except any that an order of spins or orbitals brings, so the crystal may be unstable against one.", "The hull is built from a list of measured and predicted phases of these elements, in the same method. Most of those were relaxed by a learned potential and then loosely by DFT, which in a few left the potential's cell as it was.", "The energies of the metals with a U, and of O₂, F₂ and Cl₂, each have a shift that is fitted to measured formation enthalpies.", "In our tests on fluorides of Cr and Co, the method favoured the metal's higher valence by about 0.2 eV per metal atom, which bears on the energy above the hull.", "A label such as F1 counts that element's sites, in the structure's order.", "The formation energy is relative to fcc Ca, hcp Zn, Ni's fitted energy and F₂'s fitted energy.", "Our list of phases has no other structure of this formula, so none was compared.", "Its gap is called direct or indirect in the zone of the magnetic cell, which is twice as large as the crystal's primitive cell and folds its bands.", "In our tests on five chlorides and bromides, the gap in r²SCAN with a U was up to 1.5 eV too narrow. We have tested no fluoride, whose gap may be several eV too narrow.", "r²SCAN+U can choose the wrong magnetic order, or give one to a crystal that really has none."], "caution": "Some of these results are doubtful; see the notes after them.", "structure": {"cell": {"a": 4.864, "c": 9.665}, "sites": [["Ca", "2a", 0, 0, 0], ["Zn", "2a", 0, 0, 0.3324], ["Ni", "2a", 0, 0, 0.6677], ["F", "4c", 0.1794, 0.1794, 0.5018], ["F", "4c", 0.205, 0.205, 0.8188], ["F", "4c", 0.2072, 0.2072, 0.1799]], "relaxed_in": "r²SCAN+U (U = 2.4 eV on Ni)", "before_relaxation": {"source": "a calculated one from the Alexandria database", "space_group": "P4_2nm", "cell": {"a": 4.926, "c": 9.81}, "sites": [["Ca", "2a", 0, 0, 0], ["Zn", "2a", 0, 0, 0.3322], ["Ni", "2a", 0, 0, 0.6673], ["F", "4c", 0.1796, 0.1796, 0.5024], ["F", "4c", 0.2032, 0.2032, 0.8191], ["F", "4c", 0.2072, 0.2072, 0.1785]]}}, "values": {"formation_energy_eV_per_atom": -3.013, "energy_above_hull_meV_per_atom": 45, "band_gap_eV": 5.36, "gap_is_direct": false, "least_direct_gap_eV": 5.39, "density_g_per_cm3": 4.04, "volume_Å3_per_atom": 12.7, "magnetic_order": "antiferromagnetic", "kind_of_order_is_decided_in_this_method": false, "net_moment_μB_per_formula_unit": 0.0, "dimensions_of_bonding": 3, "is_polar": true, "nearest_neighbours_Å": {"Ni–F": 2.02, "Zn–F": 2.03, "Ca–F": 2.21}, "neighbours": {"Ca": "6 F (2 at 2.21 and 4 at 2.25 Å) [CaF₆ octahedron, angles 78 to 102°]", "Zn": "6 F (2 at 2.03 and 4 at 2.05 Å) [ZnF₆ octahedron, angles 74 to 99°]", "Ni": "6 F (4 at 2.02 and 2 at 2.03 Å) [NiF₆ octahedron, angles 75 to 98°]", "F1": "1 Ni at 2.02 Å, 1 Zn at 2.05 Å and 1 Ca at 2.21 Å", "F2": "1 Ni at 2.03 Å, 1 Zn at 2.03 Å and 1 Ca at 2.25 Å", "F3": "1 Ni at 2.02 Å, 1 Zn at 2.05 Å and 1 Ca at 2.25 Å"}, "shortest_distances_of_other_pairs_Å": {"Ca–Ni": 3.21, "Ca–Zn": 3.21, "Zn–Ni": 3.24}, "lowest_mixture_of_other_formulas": [{"formula": "CaF2", "space_group": "Fm-3m", "share_of_atoms": 0.333, "formation_energy_eV_per_atom": -4.259, "structure_is_from": "the Materials Project"}, {"formula": "NiF2", "space_group": "P4_2/mnm", "share_of_atoms": 0.333, "formation_energy_eV_per_atom": -2.309, "structure_is_from": "the Materials Project"}, {"formula": "ZnF2", "space_group": "P4_2/mnm", "share_of_atoms": 0.333, "formation_energy_eV_per_atom": -2.605, "structure_is_from": "the Materials Project"}], "energy_above_that_mixture_meV_per_atom": 45}, "notes_on_the_results": {"notes": ["The lowest orders that were compared lie within 1 meV per magnetic atom of each other, so in this method the crystal would order only below about 10 K, if at all, unless other pairs of spins couple more strongly.", "Through its 6 F, Ca shares edges with 1 Zn and 1 Ni, and corners with 4 Zn and 4 Ni. Through its 6 F, Zn shares edges with 1 Ca and 1 Ni, and corners with 4 Ca and 4 Ni. Through its 6 F, Ni shares edges with 1 Ca and 1 Zn, and corners with 4 Ca and 4 Zn.", "The magnetic order is undecided, since the lowest states are too close to rank with confidence.", "The gap depends on the order: in r²SCAN+U and on the same k-points, another state, with a net moment of 2.0 μB per formula unit, has a gap that is 0.20 eV narrower.", "Occupations of the d shells' natural orbitals, out of 1 for each spin, with U = 2.4 eV on Ni: Ni, majority 1.00 × 5 and minority 1.00 × 3, 0.10 × 2."]}, "run_times": {"relaxation_and_ground_state": ["The learned potential PET-OMat, first guess at the structure, which DFT may not use (18 atoms): 7 s on 4 vCPUs (Intel Xeon).", "r²SCAN+U single point, 7 runs: from 13 s (18 atoms, 75 k-points, light settings) to 33 s (36 atoms, 32 k-points, spin-polarised, light settings) on 4 vCPUs (AMD EPYC), summing to 2.6 min.", "r²SCAN+U single point, 6 runs (spin-polarised): from 17 s (18 atoms, 192 k-points) to 59 s (36 atoms, 96 k-points) on 16 vCPUs (AMD EPYC), summing to 2.9 min.", "r²SCAN+U relaxation (18 atoms, 75 k-points, spin-polarised, 5 steps): 18 s on 16 vCPUs (AMD EPYC).", "r²SCAN+U single point with band energies, 3 runs (36 atoms, 96 k-points, spin-polarised): from 71 s (bands at 15 k-points) to 2.3 min (bands at 76 k-points) on 16 vCPUs (AMD EPYC), summing to 5.2 min.", "Together these used 2.4 vCPU-hours."]}}